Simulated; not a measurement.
{"material": "amorphous Si₈₄Zr₁₆ oxynitride with 79% N", "family": "silicate glasses and oxynitrides", "design": {"base": "Si", "second": "Zr", "second_percent": 16, "third": null, "third_percent": 0, "fourth": null, "fourth_percent": 0, "nitrogen": 79}, "nominal_atomic_percent": {"N": 46.54, "O": 12.37, "Si": 34.52, "Zr": 6.57}, "method": "The learned potential PET-MAD-S 1.6 cooled 6 melts of about 101 atoms (starting temperature 3700 to 4200 K) at 80 to 92 K/ps, with its pressure corrected to DFT's, to 45% of their starting temperature, and then to 300 K in a few ps. r²SCAN+rVV10 then relaxed each glass's atoms and volume at 0 K. Springs kept the hot anions from pairing. So fast a quench leaves more disorder than a real glass has, and the composition may really crystallise or unmix. VASP then calculated the cells in r²SCAN+rVV10 at one k-point, without spin. A cell counts as relaxed if no force is over 0.15 eV/Å. A learned potential proposes how the ions follow a strain or a field, and directions in which it slides are pinned. That can leave one cell's modulus a fifth too high. The moduli are Voigt's averages, an upper bound. Neighbours are counted within 1.32 times the cation's usual distance to its three nearest anions, and their means are over the cations. The mean bond length averages each kind of bond's median. The formation energy is from the elements' crystals and molecules, whose runs had their own cutoff and k-meshes, with no correction. The electrons' responses are plain r²SCAN's. The spectrum is of independent electrons on a finer mesh, with the empty bands raised by HSE06's shift. Tauc's line is fitted where α is 30,000 to 200,000 per cm, and no gap is given where it ends well below the cells' lowest transitions. The index is at 633 nm, from ε∞ in a finite field, with that spectrum's dispersion.", "check_against_measurements": {"summary": "Against measurements on dense films and bulk glasses of oxides and oxynitrides, this method's mean error, and its root-mean-square error in a change, were: density 1% low and 5% (45 cases); Young's modulus 18% low and 21% (29 cases); index 1% high and 3% (34 cases); dielectric constant κ 3% low and 37% (76 cases); Tauc gap 13% low and 23% (31 cases, and 1 with no value). Over amorphous materials of all sorts, they were 1% high and 2% for 50 bond lengths, and 1% high and 13% for 53 coordination numbers. No formation energy or thermal conductivity was compared.", "properties": {"density": {"bar": "met", "least_change_taken_as_resolved": "12%"}, "Young's modulus": {"bar": "missed, with an error in a change of 21% (23% among films), against a bar of 11% and 64% for predicting no change", "least_change_taken_as_resolved": "26%"}, "refractive index": {"bar": "missed, with an error in a change of 4.1% among films, against a bar of 3.5% and 19% for predicting no change", "least_change_taken_as_resolved": "7%"}, "dielectric constant κ": {"bar": "missed, with an error in a change of 37% (45% among films), against a bar of 15% and 90% for predicting no change", "least_change_taken_as_resolved": "57%"}, "Tauc gap": {"bar": "missed, with an error in a change of 23%, against a bar of 9% and 39% for predicting no change", "least_change_taken_as_resolved": "26%"}, "mean bond length": {"bar": "missed, with an error in a change of 2.7% among films, against a bar of 2% and 22% for predicting no change", "least_change_taken_as_resolved": "4%"}, "mean coordination number": {"bar": "missed, with an error in a change of 13% (15% among films), against a bar of 10% and 69% for predicting no change", "least_change_taken_as_resolved": "17%"}}}, "density_g_per_cm3": {"mean": 3.407, "standard_error": 0.04, "cells": 6}, "youngs_modulus_gpa": {"mean": 196.013, "standard_error": 7.668, "cells": 6}, "refractive_index": {"mean": 2.082, "standard_error": 0.02, "cells": 4}, "static_dielectric_constant": {"mean": 9.722, "standard_error": 0.44, "cells": 4}, "tauc_gap_ev": {"mean": 3.472, "standard_error": 0.128, "cells": 4}, "mean_coordination": {"mean": 4.289, "standard_error": 0.036, "cells": 6}, "mean_bond_length_angstrom": {"mean": 1.825, "standard_error": 0.009, "cells": 6}, "formation_energy_ev_per_atom": {"mean": -1.516, "standard_error": 0.01, "cells": 6}, "reuss_lower_bound_on_youngs_modulus_gpa": 188.434, "neighbours": {"N": {"Si": {"number": 2.493, "median_distance_angstrom": 1.735}, "Zr": {"number": 0.645, "median_distance_angstrom": 2.196}}, "O": {"Si": {"number": 1.787, "median_distance_angstrom": 1.658}, "Zr": {"number": 0.653, "median_distance_angstrom": 2.189}}, "Si": {"N": {"number": 3.364, "median_distance_angstrom": 1.735}, "O": {"number": 0.641, "median_distance_angstrom": 1.658}}, "Zr": {"N": {"number": 4.55, "median_distance_angstrom": 2.196}, "O": {"number": 1.225, "median_distance_angstrom": 2.189}}}, "spectrum": {"note": "Near and below the gap it includes the defect states that so fast a quench leaves.", "photon_energy_ev": [2.5, 3.0, 3.5, 4.0, 4.5, 5.0, 5.5, 6.0, 6.5], "epsilon_2": [0.0, 0.0, 0.028, 0.262, 0.67, 1.179, 1.824, 2.133, 2.44]}, "notes_on_the_results": {"remarks": ["HSE06's highest filled and lowest empty levels at Γ, which may be a defect's, lie 3.65, 3.54, 3.26, 3.51 eV apart in the cells. It puts the six levels on each side of the gap 0.94 eV further apart, on average, than r²SCAN does.", "Tauc's line is fitted to the cells' mean r²SCAN spectrum of independent electrons, raised by that much, where α is 30,000 to 200,000 cm⁻¹. α first reaches 10,000 cm⁻¹ at 3.70 eV and 100,000 cm⁻¹ at 4.85 eV.", "The cells' own indices are 2.089, 2.033, 2.131, 2.073, and those cells' mean density is 3.403 g/cm³."]}, "run_times": ["melt and quench on the learned potential PET-MAD-S 1.6 (with VASP's single points, to correct its pressure), 6 runs (100 to 102 atoms): 4,297 to 7,811 s each on 4 vCPUs (AMD EPYC, Intel Xeon).", "r²SCAN+rVV10 relaxation in VASP, 6 runs (100 to 102 atoms): 246 to 431 s each on 16 vCPUs (AMD EPYC).", "r²SCAN response to a field in VASP, 4 runs (100 to 102 atoms): 638 to 1,951 s each on 16 vCPUs (AMD EPYC, Intel Xeon).", "r²SCAN+rVV10 force constants in VASP, 4 runs (100 to 102 atoms): 340 to 801 s each on 16 vCPUs (AMD EPYC, Intel Xeon).", "r²SCAN+rVV10 elastic constants in VASP, 6 runs (100 to 102 atoms): 484 to 910 s each on 16 vCPUs (AMD EPYC, Intel Xeon).", "HSE06 levels in VASP, 4 runs (100 to 102 atoms): 119 to 232 s each on 16 vCPUs (AMD EPYC, Intel Xeon).", "r²SCAN optical spectrum in VASP, 4 runs (100 to 102 atoms): 371 to 549 s each on 16 vCPUs (Intel Xeon)."]}